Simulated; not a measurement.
{"formula": "Pb0.756Sn0.244Se", "space_group": "Fm-3m", "property": "random alloy", "of": {"alloy": "Pb1-xSnxSe", "x": 0.244}, "method": {"name": "r²SCAN+rVV10 on a special quasirandom cell of 90 atoms, at 0 K and without the entropy of mixing; the gap is HSE06's without spin–orbit coupling, self-consistent on one k-point, plus what a dense mesh adds in the end members, and with degenerate band edges averaged", "program": "The DFT code, and icet 4.0 for the arrangement", "known_error": "In our tests on 27 semiconductors to which it gave under 1 eV, HSE06 missed the measured gap by 0.2 eV on average."}, "notes": ["The distances are means over each shared site's 6 nearest atoms."], "caution": "Some of these results are doubtful; see the notes after them.", "values": {"band_gap_eV": 0.41, "band_gap_with_spin_orbit_eV": null, "gap_type": "direct", "valence_top_at": "L", "conduction_bottom_at": "L", "bowing_at_this_x_eV": null, "end_members_gaps_in_this_structure_eV": {"PbSe": 0.72}, "mixing_energy_meV_per_atom": 3.2, "interaction_parameter_eV_per_shared_site": 0.035, "formation_energy_eV_per_atom": -0.61, "density_g_per_cm3": 7.72, "volume_Å3_per_atom": 28.46, "volume_above_vegards_law_percent": 0.3, "mean_nearest_neighbour_distances_Å": {"Pb–Se": 3.07, "Sn–Se": 3.02}}, "structure": {"cell": {"a": 6.106}, "sites": [[{"Pb": 0.756, "Sn": 0.244}, "4a", 0, 0, 0], ["Se", "4b", 0.5, 0.5, 0.5]], "relaxed_in": "r²SCAN+rVV10", "starting_structure": "one between the relaxed PbSe and SnSe, both begun in the structure of PbSe, which is a measured one from the Crystallography Open Database"}, "ground_state": {"method": "r²SCAN+rVV10", "program": "dft", "energy_above_hull_meV_per_atom": 13}, "notes_on_the_results": {"notes": ["The gap with spin–orbit coupling has no value, since the coupling was calculated in r²SCAN+rVV10, whose gap is too small here, beside the coupling's strength in these elements, for its change to be carried over safely to HSE06.", "The bowing has no value, since SnSe has no gap without exact exchange, and in HSE06 its bands may come closer than the 0.10 eV at the points that were read, or be inverted.", "By a learned potential, SnSe would distort in this structure and gain 2 meV per atom. Its energy and volume leave that out, while the alloy's cell was free to distort, so the mixing energy may be too low, and the departure from Vegard's law may be the distortion's.", "Among measured and predicted phases the hull is of PbSe (Fm-3m) and SnSe (Pnma), and lies 10 meV per atom below the end members in this structure, from which the mixing energy is taken.", "The structure is the supercell's average, in PbSe's symmetry, and the atoms lie up to 0.10 Å from its sites. A learned potential took the relaxation's first steps, and DFT finished it.", "The formation energy is relative to grey Sn, fcc Pb and trigonal Se."]}, "run_times": {"this_property": ["r²SCAN+rVV10 single point, 4 runs (2 atoms): from 3 s (6×6×6 k-mesh, spin-polarised) to 8 s (360 k-points) on 4 vCPUs (AMD EPYC), summing to 17 s.", "r²SCAN+rVV10 relaxation (2 atoms, 7×7×7 k-mesh, 4 steps): 10 s on 4 vCPUs (AMD EPYC 7R43).", "r²SCAN+rVV10 single point with band energies, 4 runs (2 atoms): from 3 s (7×7×7 k-mesh, bands at 73 k-points) to 11 s (45 k-points, bands at 3 k-points) on 4 vCPUs (Intel Xeon), summing to 27 s.", "r²SCAN+rVV10+SOC single point with band energies, 3 runs (2 atoms): from 4 s (6×6×6 k-mesh, bands at 6 k-points) to 18 s (45 k-points, bands at 3 k-points) on 4 vCPUs, summing to 40 s.", "r²SCAN+rVV10+SOC single point with density of states (2 atoms, 13×13×13 k-mesh): 9 s on 4 vCPUs (AMD EPYC).", "The learned potential PET-MAD, first guess at the structure, which DFT may not use (2 atoms): 12 s on 4 vCPUs (Intel Xeon).", "r²SCAN+rVV10 single point, 3 runs (2 atoms): from 5 s (9×9×9 k-mesh) to 7 s (360 k-points) on 4 vCPUs (AMD EPYC), summing to 18 s.", "r²SCAN+rVV10 relaxation (2 atoms, 7×7×7 k-mesh, 4 steps): 6 s on 4 vCPUs (AMD EPYC).", "r²SCAN+rVV10 relaxation (90 atoms, 2×2×2 k-mesh, 7 steps): 4.1 min on 16 vCPUs (Intel Xeon).", "r²SCAN+rVV10 single point with band energies, 6 runs (2 atoms, 432 k-points): from 4 s (bands at 26 k-points) to 9 s (bands at 416 k-points) on 4 vCPUs (AMD EPYC), summing to 33 s.", "r²SCAN+rVV10 single point with band energies (90 atoms, 1 k-point, bands at 4 k-points): 45 s on 16 vCPUs (AMD EPYC).", "The learned potential PET-MAD, relaxations of the shaken end members, with the choice of their supercell (90 atoms): 1.7 min on 4 vCPUs (AMD EPYC).", "HSE06 single point with band energies, 4 runs (2 atoms, bands at 3 k-points): from 6 s to 7 s (both of those: 45 k-points) on 16 vCPUs (Intel Xeon), summing to 27 s.", "icet and the learned potential PET-MAD, search for a special quasirandom structure, and its relaxation to start DFT from (90 atoms): 50 s on 4 vCPUs (AMD EPYC).", "HSE06 single point with unfolded bands (90 atoms, 1 k-point, bands at 1 k-point): 29 min on 32 vCPUs (AMD EPYC).", "r²SCAN+rVV10+SOC single point with band energies (90 atoms, 1 k-point, bands at 1 k-point): 2.2 min on 16 vCPUs (AMD EPYC).", "Together these used 18 vCPU-hours.", "Of these, the runs added for a random alloy's supercell (methods run: r²SCAN+rVV10, a learned potential, HSE06, r²SCAN+rVV10+SOC) used 18 vCPU-hours.", "A calculation may also rest on runs that weren't added for it.", "Its runs, timed or not, include those on its pure end members."]}}